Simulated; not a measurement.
{"formula": "Ba8PdP2", "space_group": "C2/m", "property": "plasma frequency and Fermi velocity", "method": {"name": "r²SCAN", "program": "The DFT code and BoltzTraP2 26.3.1", "known_error": "In our tests on 28 metals, its plasma frequencies missed the measured ones by 13% in the median and were mostly too high, most of all in the magnets Fe and FeSn, at 1.7 and 2.6 times the measured."}, "notes": ["BoltzTraP2 interpolated the bands from 1152 irreducible k-points. The sums over the Fermi surface are at 300 K, without spin–orbit coupling. The plasma frequency is Drude's, unscreened. All electrons are taken to have one mean free path λ, which isn't calculated. Correlations that make electrons heavier are left out.", "These are the figures of the magnetic order that is given, and can change much with that order."], "structure": {"cell": {"a": 14.85, "b": 11.017, "c": 6.844, "beta": 90.45}, "sites": [["Ba", "4i", 0.1827, 0, 0.2498], ["Ba", "4i", 0.3944, 0, 0.744], ["Ba", "8j", 0.1024, 0.216, 0.7633], ["Pd", "2a", 0, 0, 0], ["P", "4i", 0.3945, 0, 0.2376]], "relaxed_in": "r²SCAN", "starting_structure": "a calculated one from the Alexandria database"}, "values": {"plasma_frequency_eV": 0.85, "rms_fermi_velocity_1e5_m_per_s": 1.93, "resistivity_times_mean_free_path_1e-16_ohm_m2": 138, "lowest_plasma_frequency_eV": 0.59, "highest_plasma_frequency_eV": 1.09, "resistivity_times_mean_free_path_along_best_axis_1e-16_ohm_m2": 86.2, "resistivity_times_mean_free_path_along_worst_axis_1e-16_ohm_m2": 253}, "ground_state": {"method": "r²SCAN", "program": "dft", "energy_above_hull_meV_per_atom": null, "magnetic_order": "antiferromagnetic"}, "notes_on_the_results": {"notes": ["The plasma frequency is 1.09 eV at 29° from [10−1], 0.81 along b and 0.59 at 11° from [101], with a root mean square of 0.85. On their own k-mesh, these sums have 0.38 states per eV and atom at the Fermi level.", "The resistivity times λ is 86.2 × 10⁻¹⁶ Ω m² at 31° from [10−1], 160 along b and 253 at 10° from [101], with a harmonic mean of 138.", "The remaining notes are on the crystal's structure and ground state.", "Each spin is spread over several atoms or lies between them. The spin density's absolute value adds up to 3.60 μB per formula unit, and the moments within atomic spheres, without their signs, to 0.16. The state that counts as parallel spins has a net moment of 1.11 μB per formula unit, though part of that state's own spin density is opposed, so that its absolute value adds up to 3.44. DFT often gives a metal weak moments that the real one lacks, so this one's may not be real."]}, "run_times": {"this_property": ["r²SCAN single point with band energies, 11 runs (22 atoms, 96 k-points, spin-polarised): from 6.0 min (bands at 384 k-points) to 22 min (bands at 320 k-points) on 16 vCPUs (Intel Xeon), summing to 1.8 h.", "BoltzTraP2, band interpolation and Boltzmann transport, 5 runs (22 atoms, 18 bands): from 3 s (32 irreducible k-points) to 12 s (1,152 irreducible k-points) on 4 vCPUs, summing to 33 s.", "Together these used 28 vCPU-hours."]}}